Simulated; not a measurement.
{"formula": "CsY(SeO3)2", "space_group": "Pa-3", "property": "band gap", "method": {"name": "HSE06, without phonons or spin–orbit coupling, but for the values that name the coupling", "program": "dft", "known_error": "In our tests on crystals other than halides to which it gave 4 to 6 eV, HSE06 missed 14 measured band gaps by 0.4 eV on average, nearly always too narrow, and 28 edges of absorption by as much, either way."}, "structure": {"cell": {"a": 8.857}, "sites": [["Cs", "4a", 0, 0, 0], ["Y", "4b", 0.5, 0.5, 0.5], ["Se", "8c", 0.2379, 0.2379, 0.2379], ["O", "24d", 0.0821, 0.1796, 0.6614]], "relaxed_in": "r²SCAN", "starting_structure": "a measured one from the Crystallography Open Database"}, "values": {"band_gap_eV": 5.57, "gap_type": "direct", "valence_top_at": "Γ", "conduction_bottom_at": "Γ", "least_direct_gap_eV": 5.57, "band_gap_with_spin_orbit_eV": 5.51}, "ground_state": {"method": "r²SCAN", "program": "dft", "energy_above_hull_meV_per_atom": 0, "band_gap_eV": 4.61, "magnetic_order": "none"}, "notes_on_the_results": {"notes": ["The gap with spin–orbit coupling is HSE06's, less the 0.06 eV that the coupling takes from the gap in r²SCAN on this structure."]}, "run_times": {"this_property": ["HSE06 single point with band energies (40 atoms, 3×3×3 k-mesh, bands at 2 k-points): 30 s on 32 vCPUs (AMD EPYC).", "r²SCAN+SOC single point with band energies (40 atoms, 3×3×3 k-mesh, with a search for the band edges over many further k-points): 19 s on 16 vCPUs (AMD EPYC).", "Together these used 21 vCPU-minutes.", "Of these, the runs added for a study of the band edges with spin–orbit coupling (methods run: r²SCAN+SOC) used 5.1 vCPU-minutes.", "A calculation may also rest on runs that weren't added for it."]}}